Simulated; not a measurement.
{"formula": "KNa2Mg2H7", "space_group": "I4/mmm", "property": "orbital make-up of the electronic states", "method": {"name": "r²SCAN+rVV10, with Löwdin's projections of the states", "program": "our DFT code", "known_error": "In our tests on 61 crystals, our DFT code and VASP agreed within 0.05 eV on a centre and 1 point on a share nine times in ten, but another choice of orbitals often changes a share by 10 to 60% of itself, and typically moves a centre by 0.1 eV, or by 0.3 for an early metal's d and 0.7 for a metal's p."}, "notes": ["Our DFT code projects the states on free atoms' orbitals, made orthogonal by Löwdin's method, and our own script averages over energy, so counts and shares are approximate.", "A shell's centre is the mean energy of the middle 80% of its filled states, over all its element's atoms, and its marks are the means around their 10% and 90% points. Its count includes its share of the bonds, so a formally empty shell has one too.", "Energies are from the valence-band top, and states are counted down to −12 eV, or −17 for K 3p. A shell may have gaps between its marks, so its centre is a mean and needn't be a level. Weight in a distant band can pull a mark far out, and the centre too.", "The shares of the highest filled and the lowest empty state are means over any states that are degenerate with them. Those within 0.3 eV can differ, since a flatter band nearby can outweigh that state.", "The remaining notes are on the crystal's structure and ground state.", "The gap in r²SCAN+rVV10 is typically 20 to 30% too narrow, by our tests."], "caution": "Some of these results are doubtful; see the notes after them.", "values": {"filled_shells": {"K 3p": {"electrons_per_atom": 6.0, "centre_eV": -12.7, "lower_mark_eV": -12.8, "upper_mark_eV": -12.6}, "H 1s": {"electrons_per_atom": 1.6, "centre_eV": -1.78, "lower_mark_eV": -4.0, "upper_mark_eV": -0.4}}, "shares_within_0.3_eV_of_the_valence_band_top_percent": {"H 1s": 96, "the rest": 4}, "shares_within_0.3_eV_of_the_conduction_band_bottom_percent": {"H 1s": 3, "the rest": 97}, "shares_of_the_highest_filled_state_percent": {"H 1s": 97, "the rest": 3}, "shares_of_the_lowest_empty_state_percent": {"H 1s": 1, "the rest": 99}}, "structure": {"cell": {"a": 3.87, "c": 19.88}, "sites": [["K", "2a", 0, 0, 0], ["Na", "4e", 0, 0, 0.1885], ["Mg", "4e", 0, 0, 0.3973], ["H", "2b", 0, 0, 0.5], ["H", "4e", 0, 0, 0.2998], ["H", "8g", 0, 0.5, 0.1018]], "relaxed_in": "r²SCAN+rVV10", "starting_structure": "a calculated one, made by putting other elements into a structure from the Materials Project or the Crystallography Open Database and relaxing it with the learned potential PET-OMat"}, "ground_state": {"method": "r²SCAN+rVV10", "program": "our DFT code", "energy_above_hull_meV_per_atom": 14, "magnetic_order": "none"}, "notes_on_the_results": {"notes": ["The highest energy at which K 3p holds most of the states is −12.50 eV, and the next band begins 6.80 eV above that.", "The rest of the states lies in shells that aren't named, such as most elements' outer s, or in no orbital, as between the atoms. At the conduction-band bottom it is so large that the named shells are a poor description. Most metals' empty p shells aren't projected on, so their neighbours' counts and shares take in part of that weight."]}, "run_times": {"this_property": ["Our DFT code, r²SCAN+rVV10 single point with density of states (12 atoms, 7×7×7 k-mesh, 15×15×15 k-mesh for the density of states): 12 s on 16 vCPUs (Intel Xeon)."]}}